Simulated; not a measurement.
{"material": "amorphous Ti₀.₇Hf₀.₃O₂ on 4H-SiC", "family": "amorphous insulators on GaN and silicon carbide", "design": {"channel": "4H-SiC", "host": "Ti", "guest": "Hf", "share": 0.3, "nitrogen": 0}, "what": "one cell of amorphous Ti₀.₇Hf₀.₃O₂", "formula": "Hf10Ti24O68", "method": "Quenched from the melt with the learned potential PET-MAD, which also gave the vibrations, and relaxed with its cell in r²SCAN (our DFT code). The gap with vibrations is from one snapshot, so its difference from the gap at rest is noisy. A gap is at Γ. It passes over one filled level for every 20 anions, and up to as many empty ones that are spread over fewer than ten atoms. The number of empty levels that are passed over is 3 in r²SCAN, 2 in HSE06, and in dielectric-dependent PBE0 2 at rest and 3 in the snapshot. So those four gaps may not all end on the same level. With 2 empty levels passed over in each, and the same filled ones, the gaps would be 3.44, 4.65, 5.24 and 5.13 eV. Our DFT code is version 0.2.0, and VASP is version 6.6.1, in our patched build r10. PET-MAD gives forces in two ways, as the gradient of its energy and by a quicker direct prediction, which needn't agree with it. This cell was quenched with the gradient, and the glasses in the method's own check against measurements with the direct forces. The optical permittivity is from r²SCAN in VASP.", "check_against_measurements": {"summary": "Barriers for holes were compared with 18 photoemission values from three groups, mostly of simple oxides on GaN. A change of insulator within one group's values was 0.63 eV off, against 1.03 eV for predicting no change, but among the metal oxides alone it was hardly better than predicting no change. Barriers for electrons failed the same check (1.6 eV off, no better than no change), and oxynitrides, the interface's own dipole and the other properties are unchecked.", "properties": {"barrier for holes": {"bar": "missed, with an error in a change of 0.63 eV, where 0.5 was allowed and predicting no change gives 1.03", "least_change_taken_as_resolved": "0.65 eV"}}, "failed": {"barrier for electrons": "an error in a change of 1.63 eV, against a bar of 0.50 and 1.60 for predicting no change"}}, "known_limit": "Against 12 measured cases on GaN and SiC, ten of this method's conduction edges were within about 0.8 eV, as often high as low. MgO's was about 3 eV too low, and that of an oxide of Al and Ti 1.5 eV too high. So a change in the barrier for electrons between insulators was no better than predicting none.", "caveats": ["By our own rule, a cell is partly crystallised if its cations' strongest Bragg peak is over half a perfect crystal's. Glassy ones have 0.15 to 0.4 of it, and some lie between.", "The hybrid's gaps of these glasses can miss those of real films by about 2 eV either way. Silica's is 9.9 eV against a measured 8.9 (Afanas'ev and Stesmans, 2000), and MgO's barriers on GaN are 2.3 eV for holes and 0.1 for electrons, against a measured 1.2 and 2.8 (Supardan and colleagues, 2019)."], "quench_ps": 13.8, "partly_crystallised": false, "density_g_cm3": 4.709, "optical_permittivity_zz": 4.317, "gap_ev": {"r2scan": 3.543, "hse06": 4.654, "dielectric_dependent_pbe0": 5.244, "dielectric_dependent_pbe0_with_vibrations": 5.174}, "cations": {"Hf": {"anions_around": 6.1, "median_bond_angstrom": 2.093}, "Ti": {"anions_around": 5.333, "median_bond_angstrom": 1.898}}, "largest_force_left_ev_angstrom": 0.039, "structure_from_learned_potential": {"lattice_angstrom": [[11.231, 0.0, 0.0], [0.0, 11.231, 0.0], [0.0, 0.0, 11.231]], "sites_fractional": [["O", 0.6085, 0.8062, 0.0307], ["Hf", 0.1324, 0.6083, 0.3851], ["Ti", 0.55, 0.8763, 0.6646], ["O", 0.153, 0.5462, 0.8304], ["Hf", 0.8985, 0.8927, 0.3844], ["O", 0.0468, 0.6718, 0.218], ["O", 0.537, 0.663, 0.3695], ["Hf", 0.7893, 0.1578, 0.9608], ["O", 0.8804, 0.6217, 0.6537], ["O", 0.0914, 0.1054, 0.7484], ["Ti", 0.0621, 0.1008, 0.9121], ["O", 0.4984, 0.8919, 0.8145], ["O", 0.7204, 0.2871, 0.8486], ["O", 0.4591, 0.0303, 0.0304], ["O", 0.8612, 0.2065, 0.3767], ["Ti", 0.572, 0.9522, 0.9518], ["O", 0.5262, 0.6049, 0.8736], ["O", 0.4125, 0.2723, 0.9337], ["Ti", 0.7631, 0.4475, 0.829], ["O", 0.1735, 0.767, 0.99], ["O", 0.226, 0.1051, 0.9573], ["Ti", 0.9306, 0.617, 0.1216], ["O", 0.2807, 0.7349, 0.4123], ["O", 0.2005, 0.8882, 0.2409], ["O", 0.9167, 0.4326, 0.8099], ["O", 0.0143, 0.5513, 0.0007], ["O", 0.2852, 0.2538, 0.6264], ["O", 0.3787, 0.6631, 0.6435], ["O", 0.7727, 0.2576, 0.1055], ["O", 0.0163, 0.2009, 0.5387], ["Ti", 0.9624, 0.4933, 0.5856], ["Ti", 0.5133, 0.5722, 0.7183], ["Ti", 0.353, 0.1547, 0.0295], ["O", 0.1818, 0.7372, 0.746], ["O", 0.9068, 0.8601, 0.5793], ["O", 0.9733, 0.2353, 0.9494], ["O", 0.5786, 0.563, 0.1479], ["Ti", 0.8563, 0.9167, 0.7648], ["O", 0.0508, 0.7844, 0.4199], ["Ti", 0.1761, 0.3372, 0.2132], ["O", 0.4906, 0.2764, 0.702], ["O", 0.7124, 0.8758, 0.6657], ["O", 0.1025, 0.6295, 0.577], ["O", 0.4057, 0.2922, 0.4187], ["O", 0.7457, 0.5459, 0.956], ["Ti", 0.0386, 0.1766, 0.3728], ["Hf", 0.0796, 0.8504, 0.1229], ["O", 0.8312, 0.3731, 0.5765], ["O", 0.0777, 0.3984, 0.6464], ["Ti", 0.1304, 0.2395, 0.6674], ["Hf", 0.6879, 0.6006, 0.2953], ["O", 0.0407, 0.0168, 0.3729], ["Ti", 0.3557, 0.3109, 0.7883], ["Ti", 0.6191, 0.6338, 0.0163], ["O", 0.6642, 0.2306, 0.5216], ["Ti", 0.229, 0.5909, 0.6844], ["O", 0.1945, 0.4805, 0.2738], ["O", 0.6833, 0.4041, 0.3412], ["Ti", 0.3687, 0.3858, 0.5408], ["Ti", 0.0669, 0.7979, 0.6192], ["O", 0.8962, 0.0405, 0.8666], ["O", 0.5168, 0.0979, 0.337], ["O", 0.1884, 0.3017, 0.8207], ["O", 0.266, 0.5012, 0.5066], ["Ti", 0.4324, 0.7114, 0.4812], ["Hf", 0.7655, 0.7219, 0.569], ["O", 0.7274, 0.5633, 0.4808], ["O", 0.4735, 0.8606, 0.5135], ["Hf", 0.6346, 0.1787, 0.7145], ["O", 0.0129, 0.2879, 0.2358], ["Ti", 0.3584, 0.1582, 0.3403], ["Hf", 0.8307, 0.3312, 0.2464], ["O", 0.9902, 0.5044, 0.4297], ["Hf", 0.0677, 0.4014, 0.9138], ["Ti", 0.8477, 0.2135, 0.5442], ["Ti", 0.6164, 0.0761, 0.457], ["O", 0.1657, 0.3597, 0.0569], ["O", 0.9473, 0.7577, 0.014], ["O", 0.657, 0.4788, 0.7051], ["O", 0.3198, 0.2118, 0.1833], ["Ti", 0.201, 0.8962, 0.4028], ["O", 0.7199, 0.0144, 0.0532], ["O", 0.7748, 0.8451, 0.879], ["Ti", 0.6651, 0.4193, 0.5077], ["O", 0.1682, 0.904, 0.574], ["O", 0.3619, 0.4655, 0.7308], ["O", 0.7503, 0.0, 0.4213], ["O", 0.5116, 0.4722, 0.54], ["Hf", 0.7947, 0.8524, 0.0608], ["O", 0.5902, 0.6999, 0.6318], ["O", 0.1889, 0.231, 0.3599], ["O", 0.2976, 0.0276, 0.4105], ["O", 0.6431, 0.0772, 0.8581], ["O", 0.7654, 0.6951, 0.1469], ["O", 0.0424, 0.9958, 0.0355], ["O", 0.9916, 0.8214, 0.7831], ["Ti", 0.0811, 0.6995, 0.8875], ["O", 0.9078, 0.8884, 0.2057], ["O", 0.8062, 0.119, 0.6648], ["O", 0.8517, 0.5047, 0.2158], ["O", 0.5591, 0.0432, 0.6135], ["O", 0.7841, 0.7507, 0.3893]]}, "structure_after_r2scan": {"lattice_angstrom": [[11.244, 0.199, -0.062], [0.199, 11.296, -0.0], [-0.062, -0.0, 11.17]], "sites_fractional": [["O", 0.6114, 0.8112, 0.0265], ["Hf", 0.134, 0.6044, 0.3891], ["Ti", 0.5481, 0.8853, 0.6599], ["O", 0.1441, 0.5412, 0.8261], ["Hf", 0.9007, 0.8908, 0.3838], ["O", 0.0468, 0.6662, 0.2191], ["O", 0.5426, 0.6741, 0.3714], ["Hf", 0.7865, 0.1594, 0.9604], ["O", 0.8782, 0.6231, 0.6584], ["O", 0.0925, 0.108, 0.751], ["Ti", 0.0602, 0.0966, 0.9134], ["O", 0.4998, 0.9011, 0.8104], ["O", 0.7188, 0.2902, 0.8462], ["O", 0.4572, 0.03, 0.0316], ["O", 0.8607, 0.2081, 0.3761], ["Ti", 0.5737, 0.9579, 0.949], ["O", 0.5297, 0.6115, 0.8736], ["O", 0.4169, 0.2642, 0.9298], ["Ti", 0.7607, 0.4493, 0.8305], ["O", 0.1736, 0.75, 0.9926], ["O", 0.2223, 0.1099, 0.9625], ["Ti", 0.9301, 0.6141, 0.1221], ["O", 0.2807, 0.7272, 0.4168], ["O", 0.1999, 0.8779, 0.2421], ["O", 0.9129, 0.429, 0.8106], ["O", 0.012, 0.5453, 0.0018], ["O", 0.2876, 0.2521, 0.6287], ["O", 0.3772, 0.6596, 0.6436], ["O", 0.7721, 0.2586, 0.1063], ["O", 0.0176, 0.1956, 0.538], ["Ti", 0.9595, 0.4954, 0.5848], ["Ti", 0.5129, 0.5767, 0.719], ["Ti", 0.3516, 0.156, 0.0307], ["O", 0.1817, 0.7333, 0.748], ["O", 0.906, 0.8582, 0.5783], ["O", 0.9731, 0.2335, 0.9521], ["O", 0.5813, 0.5718, 0.1489], ["Ti", 0.8547, 0.9198, 0.762], ["O", 0.0532, 0.782, 0.421], ["Ti", 0.1759, 0.3332, 0.2161], ["O", 0.4894, 0.2867, 0.6888], ["O", 0.7108, 0.8788, 0.6604], ["O", 0.0993, 0.6272, 0.5798], ["O", 0.4063, 0.2855, 0.4205], ["O", 0.7495, 0.5468, 0.9601], ["Ti", 0.0386, 0.1727, 0.3718], ["Hf", 0.081, 0.8403, 0.1225], ["O", 0.8327, 0.375, 0.5747], ["O", 0.0715, 0.3919, 0.6438], ["Ti", 0.1326, 0.238, 0.6669], ["Hf", 0.6916, 0.6068, 0.2956], ["O", 0.0397, 0.014, 0.3704], ["Ti", 0.3557, 0.3132, 0.7884], ["Ti", 0.6218, 0.6396, 0.0168], ["O", 0.665, 0.2394, 0.5193], ["Ti", 0.23, 0.5867, 0.6859], ["O", 0.1964, 0.4733, 0.2792], ["O", 0.6843, 0.4108, 0.3402], ["Ti", 0.3775, 0.3789, 0.5439], ["Ti", 0.0672, 0.7967, 0.6199], ["O", 0.8941, 0.0423, 0.866], ["O", 0.5161, 0.092, 0.3354], ["O", 0.1916, 0.3039, 0.8192], ["O", 0.2635, 0.493, 0.5188], ["Ti", 0.4354, 0.7115, 0.4855], ["Hf", 0.7644, 0.7244, 0.5688], ["O", 0.7301, 0.5669, 0.4812], ["O", 0.4566, 0.8623, 0.5208], ["Hf", 0.6338, 0.1853, 0.7119], ["O", 0.0122, 0.2887, 0.2374], ["Ti", 0.3574, 0.1511, 0.3425], ["Hf", 0.8304, 0.3337, 0.2461], ["O", 0.9895, 0.5084, 0.429], ["Hf", 0.0659, 0.3969, 0.9145], ["Ti", 0.8504, 0.2159, 0.5445], ["Ti", 0.6226, 0.087, 0.453], ["O", 0.1674, 0.355, 0.058], ["O", 0.9465, 0.7537, 0.0113], ["O", 0.6574, 0.481, 0.7015], ["O", 0.3214, 0.2106, 0.1867], ["Ti", 0.203, 0.89, 0.4037], ["O", 0.72, 0.0165, 0.0505], ["O", 0.7727, 0.8519, 0.8757], ["Ti", 0.6661, 0.4253, 0.5068], ["O", 0.1637, 0.9035, 0.5746], ["O", 0.3653, 0.4696, 0.7435], ["O", 0.7547, 0.0038, 0.4198], ["O", 0.5097, 0.4777, 0.5357], ["Hf", 0.7961, 0.853, 0.0591], ["O", 0.5876, 0.705, 0.6312], ["O", 0.1881, 0.2249, 0.3616], ["O", 0.2968, 0.0204, 0.4068], ["O", 0.6384, 0.0854, 0.8568], ["O", 0.7666, 0.6981, 0.1467], ["O", 0.0472, 0.9847, 0.0306], ["O", 0.9906, 0.8221, 0.7836], ["Ti", 0.0779, 0.6941, 0.8867], ["O", 0.9103, 0.8856, 0.2037], ["O", 0.8037, 0.1204, 0.6622], ["O", 0.8519, 0.5053, 0.2161], ["O", 0.5619, 0.0511, 0.6059], ["O", 0.7869, 0.7532, 0.3891]]}, "run_times": ["r²SCAN and HSE06 on the channel's crystal in our DFT code (8 atoms): 8 s on 16 vCPUs (Intel Xeon).", "melt and quench of the insulator on the channel with PET-MAD, 10 runs (279 atoms): 821 to 2,908 s each on 16 vCPUs (AMD EPYC, Intel Xeon).", "r²SCAN relaxation of the stack in our DFT code, 10 runs (375 atoms): 236 to 998 s each on 16 vCPUs (AMD EPYC, Intel Xeon).", "melt, quench and vibrations of the glass with PET-MAD, on its energy's gradient, 6 runs (102 atoms): 4,078 to 4,319 s each on 4 vCPUs (AMD EPYC).", "r²SCAN relaxation of the glass in our DFT code, 6 runs (102 atoms): 180 to 432 s each on 16 vCPUs (AMD EPYC).", "levels of the glass in our DFT code, once with HSE06 and twice with dielectric-dependent PBE0, 6 runs (102 atoms): 377 to 1,117 s each on 16 vCPUs (AMD EPYC, Intel Xeon)."]}